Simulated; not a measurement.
{"title": "SiH₃Cl(g) → SiH₂Cl* + H*, at neighbouring atoms of two dimers in one row (bare Si and bare Si) on otherwise H-covered Si(001)-2×1", "sort": "dissociative adsorption", "process": "epitaxy on Si from the vapour, or its doping, pretreatment or contamination", "equation": "SiH₃Cl(g) → SiH₂Cl* + H*", "surface": "H-covered Si(001)-2×1: rows of dimers, eight to a cell. Each dangling bond bears H, except at the reacting site. The site is neighbouring atoms of two dimers in one row (Si and Si), which are bare. What it costs to uncover a site isn't counted. In the equation, * marks a group on the surface.", "molecules": ["chlorosilane"], "series": [{"series": "dissociative adsorption, as the cover of the other sites changes (reaction: SiH₃Cl(g) → SiH₂Cl* + H*; crystal: Si; face: (001)-2×1; at neighbouring atoms of two dimers in one row (bare Si and bare Si))", "what_changes": "the cover of the other sites", "here": "H"}, {"series": "dissociative adsorption, as the site changes (reaction: SiH₃Cl(g) → SiH₂Cl* + H*; crystal: Si; face: (001)-2×1; cover of the other sites: H)", "what_changes": "the site", "here": "at neighbouring atoms of two dimers in one row (bare Si and bare Si)"}, {"series": "dissociative adsorption, as the reaction changes (crystal: Si; face: (001)-2×1; cover of the other sites: H; at neighbouring atoms of two dimers in one row (bare Si and bare Si))", "what_changes": "the reaction", "here": "SiH₃Cl(g) → SiH₂Cl* + H*"}], "method": {"slab": "The slab has 7 atomic layers, and was built at the bulk's r²SCAN+rVV10 lattice constants. Its lowest two layers are held, as is the underside's ending of H. The top's reconstruction and cover were chosen, and weren't tested against others. For this record DFT relaxed all but the 64 held atoms of the slab's 158 (Si₁₁₂H₄₆), in a periodic cell of 15.37 by 15.37 Å at 90° (2.36 nm²) that is 25 Å high.", "dft": "Plane-wave PAW DFT in our DFT code, with a cutoff of 510 eV (around which the plane waves fade out), the single k-point (0.25, 0.25), Gaussian smearing of 0.02 eV and a dipole correction. Each gas is one molecule in a box, at the same cutoff. Structures were converged on r²SCAN+rVV10's own forces, to 0.03 eV/Å unless a doubt says otherwise, by our optimiser, in which a learned potential only chooses the next point. Each energy is then a single point with a search for lower electronic states, magnetic ones included. The values in HSE06-D3(BJ), rev-vdW-DF2 and RPBE are such single points on r²SCAN+rVV10's structures, and not those methods' own minima or saddles. RPBE has no dispersion term, so can put a state that dispersion binds, as it does a large adsorbed molecule, far too high.", "search": "Paths were searched with the potential PET-MAD (PET-MAD-S 1.6, learned from r²SCAN without spin), with D3(BJ) added. From 2 choices of reacting atoms it relaxed 103 poses with the bonds half made, tried to climb from 9 of them to saddles, and drove the bonds from 10 other starts, and found 10 paths, repeats included. 3 of the lowest paths were then tried in DFT. The record gives one that runs downhill from the gas if there is one, and otherwise the lowest, preferring those without side reactions. Each saddle has a negative curvature in DFT, and was followed down on both sides. A lower path, or another reaction altogether, may exist. Any barrier between the gas and the path's start wasn't searched for in DFT.", "zero_point_terms": "They are harmonic, from the vibrations of 14 atoms at and around the reacting bonds, with all the others held. Each is for r²SCAN+rVV10's own states, and needn't suit a method whose value is between others."}, "known_errors": ["This sort of step missed our check against measurements. Against 3 measured activation energies of hydrides' and HCl's sticking on Si(001) and Ge(001), with zero-point terms added and the lowest of our mechanisms for each, r²SCAN+rVV10 was off by 0.33 eV on average (98% of their mean size), and too low in each. On the same structures the error was 0.26 eV (77%) in HSE06-D3(BJ), 0.21 eV (62%) in rev-vdW-DF2, 0.19 eV (57%) in RPBE. An apparent activation energy of sticking is only a rough measure of the saddle's energy from the gas.", "In 94 random steps of this kind, a second search with two to four times the tries found a path more than 0.1 eV lower, or one with no barrier, in 6, where barriers averaged 1.0 eV. Six slower ones hadn't ended, and neither search can find a mechanism that wasn't among its routes.", "On our structures, mostly of non-metals, VASP's single points repeated 133 of r²SCAN+rVV10's barriers to 0.008 eV on average (1% of their mean size), and 159 reaction energies to 0.012 eV (1%). A finer k-mesh moved such values by under 0.01 eV on average (under 1%), and by 0.17 eV at most.", "Energies are electronic ones, extrapolated to no smearing, with no zero-point, thermal or entropy terms and no spin–orbit coupling. They hold for this slab and coverage, and the slab's size wasn't varied for this case."], "doubts": ["Some of these results are doubtful; see the notes after them."], "reacting_bonds": {"site_and_mechanism": "SiH₂Cl goes to a surface Si atom and H to the other", "bonds_to_form": ["Si159–Si11", "H161–Si15"], "bonds_to_break": ["Si159–H161"]}, "outcome": "One saddle was found on the path.", "values": [{"quantity": "barrier", "definition": "The energy of the saddle less that of the path's start.", "eV": {"r²SCAN+rVV10": 0.06, "HSE06-D3(BJ)": 0.03, "rev-vdW-DF2": -0.07, "RPBE": -0.03}, "agreement": "The slab's 3 methods with dispersion disagree on the sign, and span 0.13 eV.", "zero_point_term_to_add_eV": {"r²SCAN+rVV10": -0.03}}, {"quantity": "saddle's energy from the gas", "definition": "The energy of the saddle less that of the reactants apart. It's negative where the saddle lies below the gas's level.", "eV": {"r²SCAN+rVV10": -0.27, "HSE06-D3(BJ)": -0.46, "rev-vdW-DF2": -0.48, "RPBE": 0.07}, "agreement": "The slab's 3 methods with dispersion agree on the sign, and span 0.21 eV, or 78% of r²SCAN+rVV10's value. RPBE, without dispersion, has the opposite sign to r²SCAN+rVV10.", "zero_point_term_to_add_eV": {"r²SCAN+rVV10": -0.02}}, {"quantity": "reverse barrier", "definition": "The energy of the saddle less that of the path's end.", "eV": {"r²SCAN+rVV10": 2.25, "HSE06-D3(BJ)": 2.22, "rev-vdW-DF2": 2.03, "RPBE": 2.09}, "agreement": "The slab's 3 methods with dispersion span 0.22 eV, or 10% of r²SCAN+rVV10's value.", "zero_point_term_to_add_eV": {"r²SCAN+rVV10": -0.05}}, {"quantity": "largest rise", "definition": "Each method's own largest rise from one state to a later one, between the reactants and the products, among the states that it calculated. In r²SCAN+rVV10 it's from the path's start to the saddle.", "eV": {"r²SCAN+rVV10": 0.06, "HSE06-D3(BJ)": 0.03, "rev-vdW-DF2": 0.0, "RPBE": 0.1}, "agreement": "The slab's 3 methods with dispersion span 0.06 eV.", "zero_point_term_to_add_eV": {"r²SCAN+rVV10": -0.03}}, {"quantity": "adsorption energy", "definition": "The energy of the path's start less that of the reactants apart. It's negative where the gas binds, before it reacts. Only places near the reacting sites were searched.", "eV": {"r²SCAN+rVV10": -0.33, "HSE06-D3(BJ)": -0.49, "rev-vdW-DF2": -0.41, "RPBE": 0.1}, "agreement": "The slab's 3 methods with dispersion agree on the sign, and span 0.16 eV, or 48% of r²SCAN+rVV10's value. RPBE, without dispersion, has the opposite sign to r²SCAN+rVV10.", "zero_point_term_to_add_eV": {"r²SCAN+rVV10": 0.01}}, {"quantity": "reaction energy", "definition": "The energy of the path's end less that of the reactants apart. It's negative where the step releases energy. The product is the minimum in which this path ends, and may not be the lowest.", "eV": {"r²SCAN+rVV10": -2.52, "HSE06-D3(BJ)": -2.68, "rev-vdW-DF2": -2.51, "RPBE": -2.02}, "agreement": "The slab's 3 methods with dispersion agree on the sign, and span 0.17 eV, or 7% of r²SCAN+rVV10's value. RPBE, without dispersion, has the same sign as r²SCAN+rVV10.", "zero_point_term_to_add_eV": {"r²SCAN+rVV10": 0.04}}], "rate_constants": {"about": "log₁₀ of rates in s⁻¹ over one saddle at one site, by harmonic transition-state theory. Each takes its method's energies, and r²SCAN+rVV10's quantum vibrations of the atoms that the zero-point terms cover, with those under 50 cm⁻¹ raised to that. The spread is that of the methods with dispersion. It isn't the whole error, since tunnelling, other paths, anharmonic motion and the other atoms' entropy are left out. None is given where a barrier is too low for the theory, or from a molecule that the method binds by under 3kT. They haven't been checked against measurements, and aren't rates of growth or etching.", "tables": [{"of": "From the gas over the saddle. It's for a free site and an ideal gas at 1 Torr, and holds while adsorbed molecules mostly desorb again. None is given where they would mostly fill the site.", "rates": [{"celsius": 400, "log10_per_second": {"r²SCAN+rVV10": 4.2, "HSE06-D3(BJ)": null, "rev-vdW-DF2": null, "RPBE": 1.6}}, {"celsius": 600, "log10_per_second": {"r²SCAN+rVV10": 3.9, "HSE06-D3(BJ)": null, "rev-vdW-DF2": null, "RPBE": 1.9}}, {"celsius": 800, "log10_per_second": {"r²SCAN+rVV10": 3.7, "HSE06-D3(BJ)": null, "rev-vdW-DF2": null, "RPBE": 2.1}}, {"celsius": 1000, "log10_per_second": {"r²SCAN+rVV10": 3.7, "HSE06-D3(BJ)": 4.4, "rev-vdW-DF2": 4.5, "RPBE": 2.3}, "spread_in_decades": 0.8}]}, {"of": "Backwards from the path's end over the saddle.", "rates": [{"celsius": 400, "log10_per_second": {"r²SCAN+rVV10": -3.2, "HSE06-D3(BJ)": -3.0, "rev-vdW-DF2": -1.6, "RPBE": -2.0}, "spread_in_decades": 1.6}, {"celsius": 600, "log10_per_second": {"r²SCAN+rVV10": 0.6, "HSE06-D3(BJ)": 0.8, "rev-vdW-DF2": 1.9, "RPBE": 1.5}, "spread_in_decades": 1.3}, {"celsius": 800, "log10_per_second": {"r²SCAN+rVV10": 3.0, "HSE06-D3(BJ)": 3.1, "rev-vdW-DF2": 4.1, "RPBE": 3.8}, "spread_in_decades": 1.1}, {"celsius": 1000, "log10_per_second": {"r²SCAN+rVV10": 4.7, "HSE06-D3(BJ)": 4.8, "rev-vdW-DF2": 5.5, "RPBE": 5.3}, "spread_in_decades": 0.8}]}]}, "notes": ["In the potential, 1 of the 10 paths that were found reached the product with no saddle."], "states": {"about": "All of these are r²SCAN+rVV10's, unless a key names another method. An atom's number is its place in the cell, and a bonded neighbour is any atom within about 1.3 times the sum of the covalent radii, which at a saddle can be a mere contact. Energies count from the surface before the step, with any arriving gas far away. An imaginary wavenumber is from DFT's curvature along a direction that the optimiser's model gave, so its size is a lower limit. Stiff vibrations are the harmonic ones above 1300 cm⁻¹, of the atoms around the reacting bonds alone. Bader's charges are left out where their basins were doubtful, and on a slab with covalent bonds between like atoms, where their signs can mislead. Löwdin's are on another scale, and are too positive by the electrons that their orbitals miss, as their mean shows. Atoms' moments are Hirshfeld's. A slab's gap and edges are those of the whole thin slab at its k-points, surface states and underside included, so they aren't the material's own. Those points omit Γ, so they can overstate even the slab's gap, and serve only to compare states. Where a molecule has no bound empty level, its LUMO is a state of its box. The dipole is the whole cell's, and is positive where its positive end is on top.", "in_order": [{"state": "the surface before the step", "is": "a minimum", "stiff_vibrations_per_cm": [2157, 2160], "bonded_neighbours_Å": {"Si11": "Si27 2.34, Si23 2.34, Si12 2.40", "Si15": "Si31 2.34, Si27 2.34, Si16 2.40"}, "loewdin_charges_e": {"Si11": 0.03, "Si15": 0.02, "mean of all atoms": 0.04}, "moments_muB": {"cell": 0.0, "Si15": -0.57, "Si11": 0.57}, "gap_eV": {"r²SCAN+rVV10": 1.24, "HSE06-D3(BJ)": 1.55}, "band_edges_from_the_vacuum_eV": {"r²SCAN+rVV10": {"highest_filled": -5.13, "lowest_empty": -3.89}, "HSE06-D3(BJ)": {"highest_filled": -5.3, "lowest_empty": -3.74}}, "dipole_e_Å": 0.19}, {"state": "the arriving gas", "is": "a molecule of SiH₃Cl", "lengths_Å": {"Si159–H161": 1.48}, "stiff_vibrations_per_cm": [2246, 2255, 2256], "bonded_neighbours_Å": {"Si159": "H162 1.48, H161 1.48, H163 1.48, Cl160 2.05", "H161": "Si159 1.48"}, "loewdin_charges_e": {"Si159": 0.8, "H161": -0.08, "mean of all atoms": 0.06}, "homo_lumo_gap_eV": {"r²SCAN+rVV10": 7.31, "HSE06-D3(BJ)": 7.88}}, {"state": "the path's start", "is": "a minimum", "energy_eV": -0.33, "lengths_Å": {"Si159–Si11": 3.46, "H161–Si15": 2.99, "Si159–H161": 1.48}, "stiff_vibrations_per_cm": [2157, 2160, 2205, 2222, 2241], "bonded_neighbours_Å": {"Si11": "Si27 2.34, Si23 2.34, Si12 2.40", "Si15": "Si27 2.33, Si31 2.34, Si16 2.40", "Si159": "H162 1.48, H163 1.48, H161 1.48, Cl160 2.06", "H161": "Si159 1.48"}, "loewdin_charges_e": {"Si11": 0.01, "Si15": 0.02, "Si159": 0.74, "H161": -0.09, "mean of all atoms": 0.04}, "moments_muB": {"cell": 0.0, "Si15": -0.49, "Si11": 0.47}, "gap_eV": {"r²SCAN+rVV10": 1.17, "HSE06-D3(BJ)": 1.47}, "dipole_e_Å": 0.03}, {"state": "the saddle", "is": "a saddle", "energy_eV": -0.27, "lengths_Å": {"Si159–Si11": 3.04, "H161–Si15": 2.35, "Si159–H161": 1.51}, "angles_deg": {"H161–Si159–Si11": 63, "Si159–H161–Si15": 124}, "imaginary_wavenumber_per_cm": 193, "stiff_vibrations_per_cm": [1999, 2153, 2163, 2212, 2245], "bonded_neighbours_Å": {"Si11": "Si27 2.34, Si23 2.37, Si12 2.41", "Si15": "Si27 2.31, Si31 2.34, Si16 2.40", "Si159": "H162 1.48, H163 1.48, H161 1.51, Cl160 2.09", "H161": "Si159 1.51"}, "loewdin_charges_e": {"Si11": -0.06, "Si15": 0.1, "Si159": 0.71, "H161": -0.09, "mean of all atoms": 0.04}, "moments_muB": {"cell": 0.0, "Si15": -0.21, "Si11": 0.19}, "gap_eV": {"r²SCAN+rVV10": 0.94, "HSE06-D3(BJ)": 1.17}, "dipole_e_Å": -0.06}, {"state": "the path's end", "is": "a minimum", "energy_eV": -2.52, "lengths_Å": {"Si159–Si11": 2.33, "H161–Si15": 1.49, "Si159–H161": 3.87}, "stiff_vibrations_per_cm": [2162, 2164, 2174, 2203, 2216], "bonded_neighbours_Å": {"Si11": "Si159 2.33, Si27 2.36, Si23 2.36, Si12 2.41", "Si15": "H161 1.49, Si31 2.35, Si27 2.36, Si16 2.41", "Si159": "H162 1.48, H163 1.48, Cl160 2.07, Si11 2.33", "H161": "Si15 1.49"}, "loewdin_charges_e": {"Si11": -0.01, "Si15": 0.15, "Si159": 0.64, "H161": -0.04, "mean of all atoms": 0.04}, "gap_eV": {"r²SCAN+rVV10": 1.97, "HSE06-D3(BJ)": 2.43}, "dipole_e_Å": 0.07}]}, "structures": {"about": "Positions in Å of the reacting groups and the atoms that hold them, with the vacuum along +z. The slab is periodic in its plane, so two bonded atoms may be printed a cell apart. The minima and saddles are r²SCAN+rVV10's.", "the path's start": "Si11 8.41 7.69 14.92; Si12 10.81 7.68 14.99; Si15 8.42 11.53 14.91; Si16 10.82 11.53 14.99; Si23 7.79 5.75 13.76; Si27 7.77 9.61 13.76; Si31 7.79 13.47 13.76; Si159 6.71 9.39 17.41; Cl160 6.03 10.90 18.63; H161 8.16 9.60 17.18; H162 6.45 8.10 18.09; H163 5.96 9.48 16.13", "the saddle": "Si11 8.37 7.73 15.04; Si12 10.79 7.69 14.99; Si15 8.45 11.47 14.78; Si16 10.84 11.52 14.96; Si23 7.79 5.80 13.80; Si27 7.78 9.55 13.69; Si31 7.77 13.47 13.77; Si159 7.09 9.45 17.20; Cl160 6.54 11.07 18.39; H161 8.37 9.96 16.58; H162 7.16 8.32 18.14; H163 6.02 9.34 16.18", "the path's end": "Si11 8.41 7.69 14.97; Si12 10.82 7.68 14.98; Si15 8.40 11.54 14.99; Si16 10.81 11.53 15.00; Si23 7.79 5.76 13.76; Si27 7.80 9.62 13.76; Si31 7.80 13.45 13.76; Si159 7.61 7.78 17.16; Cl160 8.78 9.13 18.22; H161 7.84 11.56 16.37; H162 7.70 6.48 17.87; H163 6.21 8.26 17.22"}, "notes_on_the_results": {"doubts": ["One of the potential's lowest adsorbed complexes reacted as DFT relaxed it, by this step or another, so there may be a way with no barrier, or a deeper well before the saddle."]}, "run_times": ["relaxations with the learned potential PET-MAD and D3(BJ) (158 atoms): 51 s on 8 vCPUs (AMD EPYC).", "r²SCAN+rVV10 relaxation in our DFT code, with the learned potential PET-MAD choosing the steps, 8 runs (158 to 163 atoms): 43 to 859 s each on 16 vCPUs (AMD EPYC, Intel Xeon).", "r²SCAN+rVV10 single point in our DFT code, with a search for lower electronic states, 11 runs (158 to 163 atoms): 188 to 630 s each on 16 vCPUs (AMD EPYC, Intel Xeon).", "search for the step's paths with the learned potential PET-MAD and D3(BJ) (163 atoms): 2,532 s on 16 vCPUs (Intel Xeon).", "r²SCAN+rVV10 relaxation of a molecule in our DFT code, with the learned potential PET-MAD choosing the steps (5 atoms): 15 s on 8 vCPUs (AMD EPYC).", "r²SCAN+rVV10 single point of a molecule in our DFT code, with a search for lower electronic states (5 atoms): 17 s on 8 vCPUs (AMD EPYC).", "r²SCAN+rVV10 search for saddles and their ends in our DFT code, with the learned potential PET-MAD choosing the steps (163 atoms): 8,212 s on 16 vCPUs (AMD EPYC).", "rev-vdW-DF2 single point of a molecule in our DFT code, with a search for lower electronic states (5 atoms): 19 s on 8 vCPUs (AMD EPYC).", "RPBE single point of a molecule in our DFT code, with a search for lower electronic states (5 atoms): 10 s on 8 vCPUs (AMD EPYC).", "HSE06-D3(BJ) single point of a molecule in our DFT code, with a search for lower electronic states (5 atoms): 18 s on 8 vCPUs (AMD EPYC).", "rev-vdW-DF2 single point in our DFT code, with a search for lower electronic states (158 atoms): 177 s on 16 vCPUs (AMD EPYC).", "RPBE single point in our DFT code, with a search for lower electronic states (158 atoms): 117 s on 16 vCPUs (AMD EPYC).", "HSE06-D3(BJ) single point in our DFT code, with a search for lower electronic states (158 atoms): 20 s on one H200.", "rev-vdW-DF2 single points on 3 structures in our DFT code, with a search for lower electronic states (163 atoms): 920 s on 16 vCPUs (AMD EPYC).", "RPBE single points on 3 structures in our DFT code, with a search for lower electronic states (163 atoms): 478 s on 16 vCPUs (Intel Xeon).", "HSE06-D3(BJ) single points on 3 structures in our DFT code, with a search for lower electronic states (163 atoms): 78 s on one H100.", "r²SCAN+rVV10 force constants by finite differences in our DFT code, 4 runs (158 to 163 atoms): 1,058 to 15,152 s each on 16 vCPUs (AMD EPYC, Intel Xeon).", "r²SCAN+rVV10 force constants by finite differences in our DFT code (5 atoms): 81 s on 8 vCPUs (AMD EPYC)."]}